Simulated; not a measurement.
{"formula": "Mn2P2O7", "space_group": "C2/m", "property": "relaxed structure and ground state", "method": {"name": "PBE0", "program": "dft", "in_general": "The crystal is relaxed with density functional theory in a plane-wave PAW code, using PBE0, a hybrid functional with a quarter of exact exchange, with spin. DFT starts from a learned potential's guess (PET-MAD or PET-OMat) where that lies near the starting structure, and from the starting structure too where the guess goes far. A few collinear magnetic orders are tried wherever a moment survives, and the relaxation keeps the starting symmetry unless such an order lowers it. All this is at 0 K, for perfectly ordered crystals, without zero-point energy, spin–orbit coupling, a Hubbard U or long-range dispersion forces. Here r²SCAN relaxes each crystal first and searches its magnetic orders. PBE0 then relaxes it again on a coarser k-mesh, and its energy is corrected to the usual mesh by the change that r²SCAN shows between the two. In HSE06, where we tested it, that leaves an error of about 2 meV per atom in an insulator, and up to 20 in a metal. Where both functionals give a crystal no moments and a gap of over 0.15 eV, and r²SCAN shows that the coarser mesh displaces its structure, that is corrected in the same way."}, "values": {"volume_Å3_per_atom": 11.55, "density_g_per_cm3": 3.71, "formation_energy_eV_per_atom": -2.332, "band_gap_eV": 6.15, "least_direct_gap_eV": 6.18, "magnetic_order": "antiferromagnetic", "net_spin_moment_μB_per_formula_unit": 0.0, "largest_atomic_spin_moment_μB": 4.27}, "structure": {"cell": {"a": 6.642, "b": 8.595, "c": 4.564, "beta": 102.84}, "sites": [["Mn", "4g", 0, 0.3098, 0], ["P", "4i", 0.2156, 0, 0.408], ["O", "2c", 0, 0, 0.5], ["O", "4i", 0.373, 0, 0.7058], ["O", "8j", 0.2243, 0.1468, 0.2252]], "relaxed_in": "PBE0", "starting_structure": "a calculated one from the Materials Project", "before_relaxation": {"space_group": "C2/m", "cell": {"a": 6.617, "b": 8.546, "c": 4.537, "beta": 102.53}, "sites": [["Mn", "4g", 0, 0.3089, 0], ["P", "4i", 0.2167, 0, 0.4089], ["O", "2c", 0, 0, 0.5], ["O", "4i", 0.3733, 0, 0.7079], ["O", "8j", 0.2259, 0.1477, 0.2252]]}}, "notes_on_the_results": {"notes": ["Relaxed Mn₂P₂O₇: space group C2/m, 11 atoms in the primitive cell, 11.55 Å³ per atom, 3.71 g/cm³", "Neighbours: Mn has 6 O (2 at 2.13, 2 at 2.16 and 2 at 2.32 Å). P has 4 O (3 at 1.52 and 1 at 1.58 Å). O1 has 2 P at 1.58 Å (180° apart). O2 has 1 P at 1.52 Å and 2 Mn at 2.16 Å. O3 has 1 P at 1.52 Å and 2 Mn at 2.13 and 2.32 Å. The shortest Mn–Mn distance is 3.27 Å.", "Formation energy: −2.332 eV per atom, from antiferromagnetic δ-Mn (space group Im-3m, not its usual form), black P (space group Cmce; measured enthalpies start from red P or else from white P, which lies higher) and O₂ molecules.", "Magnetism: antiferromagnetic, with no net moment. Spins are opposed in all of the Mn–Mn pairs at 3.27 Å and in none at 3.48 Å. The spins form alternating (011) layers, 2.0 Å apart. The moments within atomic spheres, whose radii are about 0.4 of each atom's shortest bond and so grow with it, are Mn ±4.27, O3 ±0.03 μB. r²SCAN searched the magnetic orders from 12 collinear starts, and its best with opposed spins was then relaxed in PBE0, as were parallel spins. In PBE0 it lies 3.9 meV per Mn below them. In r²SCAN itself, the best order with opposed spins lies 5.0 meV per Mn below parallel spins.", "r²SCAN had relaxed the crystal to 11.46 Å³ per atom.", "Band gap (PBE0): 6.15 eV, indirect. The least direct gap is 6.18 eV. That is in the zone of the magnetic cell, which is twice as large as the crystal's primitive cell and folds its bands. On this structure r²SCAN's gap is 3.64 eV, and direct."]}, "run_times": {"this_calculation": ["r²SCAN single point, 12 runs (spin-polarised): from 5 s (11 atoms, 48 k-points, light settings) to 12 s (11 atoms, 80 k-points) on 4 vCPUs (Intel Xeon), summing to 1.8 min.", "r²SCAN single point, 8 runs (spin-polarised): from 6 s (22 atoms, 32 k-points, light settings) to 17 s (22 atoms, 162 k-points) on 16 vCPUs, summing to 69 s.", "r²SCAN relaxation (11 atoms, 80 k-points, spin-polarised, 6 steps): 6 s on 16 vCPUs (AMD EPYC).", "PBE0 single point, 2 runs (spin-polarised): 23 s (22 atoms, 12 k-points) and 24 s (11 atoms, 24 k-points) on 16 vCPUs (Intel Xeon).", "PBEsol+U single point, 2 runs (spin-polarised): 5 s (11 atoms, 24 k-points) and 8 s (22 atoms, 12 k-points) on 4 vCPUs (Intel Xeon).", "PBE0 single point, 2 runs (spin-polarised): 48 s (11 atoms, 24 k-points) and 1.9 min (22 atoms, 12 k-points) on 16 vCPUs (Intel Xeon).", "PBE0 relaxation, 2 runs (spin-polarised, 6 steps): 25 s (11 atoms, 24 k-points) and 79 s (22 atoms, 12 k-points) on 16 vCPUs.", "r²SCAN single point with band energies, 2 runs (22 atoms, 144 k-points, spin-polarised): 23 s (bands at 100 k-points) and 23 s (bands at 38 k-points) on 16 vCPUs.", "PBE0 single point with band energies (22 atoms, 24 k-points, bands at 5 k-points, spin-polarised): 60 s on 16 vCPUs (Intel Xeon).", "Together these used 2.3 vCPU-hours."]}}